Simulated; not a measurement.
{"formula": "Cu5Au4", "space_group": "P-1", "property": "plasma frequency and Fermi velocity", "method": {"name": "r²SCAN", "program": "The DFT code and BoltzTraP2 26.3.1", "known_error": "In our tests on 28 metals, its plasma frequencies missed the measured ones by 13% in the median and were mostly too high, most of all in the magnets Fe and FeSn, at 1.7 and 2.6 times the measured."}, "notes": ["BoltzTraP2 interpolated the bands from 6914 irreducible k-points. The sums over the Fermi surface are at 300 K, without spin–orbit coupling. The plasma frequency is Drude's, unscreened. All electrons are taken to have one mean free path λ, which isn't calculated. Correlations that make electrons heavier are left out."], "caution": "The crystal's structure or ground state is in some doubt; see the notes after the results.", "values": {"plasma_frequency_eV": 7.55, "rms_fermi_velocity_1e5_m_per_s": 10.6, "resistivity_times_mean_free_path_1e-16_ohm_m2": 9.45, "lowest_plasma_frequency_eV": 7.09, "highest_plasma_frequency_eV": 7.97, "resistivity_times_mean_free_path_along_best_axis_1e-16_ohm_m2": 8.56, "resistivity_times_mean_free_path_along_worst_axis_1e-16_ohm_m2": 10.6}, "structure": {"cell": {"a": 4.637, "b": 4.822, "c": 6.069, "alpha": 74.8, "beta": 83.36, "gamma": 81.81}, "sites": [["Cu", "1a", 0, 0, 0], ["Cu", "2i", 0.1106, 0.5605, 0.7874], ["Cu", "2i", 0.225, 0.1014, 0.5596], ["Au", "2i", 0.2995, 0.6663, 0.3511], ["Au", "2i", 0.4386, 0.2204, 0.1186]], "relaxed_in": "r²SCAN", "starting_structure": "a calculated one from the Alexandria database"}, "ground_state": {"method": "r²SCAN", "program": "dft", "energy_above_hull_meV_per_atom": 40, "magnetic_order": "none"}, "notes_on_the_results": {"notes": ["The plasma frequency is 7.97 eV at 19° from [110], 7.58 at 21° from [10−1] and 7.09 at 11° from [1−11], with a root mean square of 7.55. On their own k-mesh, these sums have 0.28 states per eV and atom at the Fermi level.", "The resistivity times λ is 8.56 × 10⁻¹⁶ Ω m² at 18° from b, 9.39 at 25° from [10−1] and 10.6 at 17° from [1−11], with a harmonic mean of 9.45.", "The remaining notes are on the crystal's structure and ground state.", "Another structure of this formula, one from Alexandria in space group I4/mmm, lies 30 meV per atom below the crystal."]}, "run_times": {"this_property": ["r²SCAN single point with band energies, 16 runs (9 atoms, 336 k-points): from 13 s (bands at 320 k-points) to 49 s (bands at 864 k-points) on 16 vCPUs, summing to 7.4 min.", "BoltzTraP2, band interpolation and Boltzmann transport, 3 runs (9 atoms, 6 bands): from 11 s (302 irreducible k-points) to 32 s (2,262 irreducible k-points) on 4 vCPUs (AMD EPYC), summing to 57 s.", "BoltzTraP2, band interpolation and Boltzmann transport (9 atoms, 6 bands, 6,914 irreducible k-points): 1.8 min on 32 vCPUs (Intel Xeon).", "Together these used 3.0 vCPU-hours."]}}